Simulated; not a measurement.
{"formula": "Tl3Ca2USe6", "space_group": "C2/m", "property": "band gap", "method": {"name": "HSE06, without phonons or spin–orbit coupling", "program": "dft", "known_error": "We have no test on such magnets, and in our tests on four magnetic dioxides of actinides HSE06 missed the measured gap by 0.3 eV on average."}, "notes": ["Whether the gap is direct is judged in the zone of the magnetic cell, which is twice as large as the crystal's primitive cell and folds its bands.", "Spin–orbit coupling, which is left out, splits a partly filled f shell, and may change this gap markedly.", "The remaining notes are on the crystal's structure and ground state.", "A partly filled 5f shell has several states in r²SCAN, and a calculation can end in one that is up to 0.1 eV per atom above the lowest, with another gap and another ranking of the magnetic orders.", "The ground state's moments on uranium are the spins alone, without the orbital moments that spin–orbit coupling brings. The real moments on uranium, and their order, may be quite different, or they may vanish.", "r²SCAN puts the filled 5f levels of uranium too high and the empty ones too low, so the real gap may be much wider than r²SCAN's.", "r²SCAN+rVV10 can choose the wrong magnetic order, or give one to a crystal that really has none."], "structure": {"cell": {"a": 7.263, "b": 12.533, "c": 7.982, "beta": 107.42}, "sites": [["Tl", "2a", 0, 0, 0], ["Tl", "4g", 0, 0.3295, 0], ["Ca", "4h", 0, 0.1659, 0.5], ["U", "2d", 0, 0.5, 0.5], ["Se", "4i", 0.2587, 0, 0.7132], ["Se", "8j", 0.2251, 0.3437, 0.7057]], "relaxed_in": "r²SCAN+rVV10", "starting_structure": "a calculated one from the Alexandria database"}, "values": {"band_gap_eV": 1.66, "gap_type": "indirect", "least_direct_gap_eV": 1.8, "band_gap_with_spin_orbit_eV": null}, "ground_state": {"method": "r²SCAN+rVV10", "program": "dft", "energy_above_hull_meV_per_atom": 0, "band_gap_eV": 1.17, "band_gap_with_spin_orbit_eV": 1.08, "magnetic_order": "antiferromagnetic"}, "notes_on_the_results": {"notes": ["HSE06 with spin–orbit coupling isn't set up here for magnets. The change that the coupling makes in r²SCAN+rVV10 would leave a gap of 1.57 eV, but what it does to this partly filled shell there needn't hold in HSE06."]}, "run_times": {"this_property": ["HSE06 single point with band energies, 2 runs (24 atoms, 18 k-points, bands at 6 k-points, spin-polarised): 26 to 27 min each on 32 vCPUs (Intel Xeon).", "PBEsol+U single point, 2 runs (24 atoms, 4 k-points, spin-polarised): 36 to 71 s each on 4 vCPUs (Intel Xeon).", "PBEsol+U search for the lowest filling of the orbitals (24 atoms, 4 k-points, spin-polarised, light settings): 54 s on 4 vCPUs (Intel Xeon).", "Together these used 29 vCPU-hours."]}}